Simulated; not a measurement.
{"formula": "In5P3S3", "space_group": "Pmm2", "property": "dielectric response", "method": {"name": "r²SCAN perturbation theory for the field, and r²SCAN+rVV10 finite displacements for the vibrations, at 0 K", "program": "dft", "known_error": "In our tests against measurements, in r²SCAN, electronic permittivities of main-group and closed-shell compounds were typically 4% too high (65 crystals), and static ones under 20 were 4% off (85, mostly measured at room temperature)."}, "notes": ["In our tests on crystals that have gaps under 1.5 eV and no Pb or Bi, the electronic permittivity was up to 40% off.", "The indices and the reflectance, at normal incidence, hold well below the gap and above the vibrations, and the polarisability is by Clausius and Mossotti's relation. A single permittivity is a mean over directions, and the single index and the reflectance follow from the mean electronic permittivity. The principal indices are listed lowest first, and the birefringence is their spread.", "Tensors have x along a and y in the plane of a and b, and a Born tensor is that of the atom at its site's listed position, with a row for each direction of the field. An element's sites are numbered in the structure's order.", "The listed frequencies are harmonic, at Γ and transverse, with each degenerate set given once. Stability away from Γ wasn't calculated.", "The static permittivity is for a cell that keeps its shape, so it leaves out any part from a piezoelectric strain.", "The remaining notes are on the crystal's structure and ground state.", "The gap in r²SCAN+rVV10 is typically 20 to 30% too narrow, by our tests."], "caution": "Some of these results are doubtful; see the notes after them.", "values": {"static_permittivity": 11.6, "electronic_permittivity": 7.22, "ionic_permittivity": 4.41, "refractive_index": 2.69, "principal_refractive_indices": [2.665, 2.678, 2.717], "birefringence": 0.052, "reflectance_below_the_gap": 0.209, "electronic_polarisability_Å3_per_formula_unit": 46.5, "static_permittivity_tensor": [[14.7, 0, 0], [0, 10.1, 0], [0, 0, 10.1]], "electronic_permittivity_tensor": [[7.38, 0, 0], [0, 7.1, 0], [0, 0, 7.17]], "born_charges_e": [{"site": "In1", "mean": 2.3, "tensor": [[2.51, 0, 0], [0, 1.96, 0], [0, 0, 2.43]]}, {"site": "In2", "mean": 2.94, "tensor": [[3.0, 0, 0], [0, 3.46, -0.7], [0, 0.77, 2.35]]}, {"site": "In3", "mean": 2.52, "tensor": [[2.6, 0, 0], [0, 2.19, 0.06], [0, -0.03, 2.77]]}, {"site": "P1", "mean": -2.23, "tensor": [[-2.48, 0, 0], [0, -1.84, 0], [0, 0, -2.37]]}, {"site": "P2", "mean": -2.24, "tensor": [[-2.34, 0, 0], [0, -2.1, -0.03], [0, -0.16, -2.3]]}, {"site": "S1", "mean": -1.99, "tensor": [[-1.01, 0, 0], [0, -3.58, 0], [0, 0, -1.38]]}, {"site": "S2", "mean": -2.25, "tensor": [[-2.77, 0, 0], [0, -1.83, 0.83], [0, 0.59, -2.16]]}], "infrared_active_frequencies_cm-1": [46, 51, 55, 66, 68, 75, 98, 99, 111, 134, 169, 213, 216, 253, 293, 304, 312, 317, 321, 322, 327, 327, 328, 342, 351, 370], "permittivity_that_each_adds": [1.29, 0.02, 0.16, 0.0, 0.07, 0.05, 0.0, 0.05, 0.14, 0.0, 0.01, 0.1, 0.11, 0.67, 0.51, 0.63, 0.31, 0.0, 0.0, 0.01, 0.03, 0.01, 0.19, 0.01, 0.0, 0.06], "other_optical_frequencies_cm-1": [36, 66, 253, 323], "highest_polar_longitudinal_frequency_cm-1": 380}, "structure": {"cell": {"a": 4.084, "b": 12.206, "c": 5.789}, "sites": [["In", "1a", 0, 0, 0], ["In", "2g", 0, 0.3456, 0.0117], ["In", "2h", 0.5, 0.1722, 0.5046], ["P", "1c", 0.5, 0, 0.2577], ["P", "2g", 0, 0.174, 0.761], ["S", "1b", 0, 0.5, 0.7552], ["S", "2h", 0.5, 0.3451, 0.2736]], "relaxed_in": "r²SCAN+rVV10", "starting_structure": "a calculated one, made by putting other elements into a structure from the Materials Project or the Crystallography Open Database and relaxing it with the learned potential PET-OMat"}, "ground_state": {"method": "r²SCAN+rVV10", "program": "dft", "energy_above_hull_meV_per_atom": 42, "magnetic_order": "none"}, "notes_on_the_results": {"notes": ["The least direct gap is only 1.14 eV in r²SCAN+rVV10, whose gaps are usually too narrow, so the electronic permittivity and the figures that grow with it may be too large. In our tests r²SCAN's ε∞ was 7% above measurement in GaAs, but 29% in Cu₂O, whose band edge has d states.", "Of the 4.41 that the ions add to the mean permittivity, 1.29 comes from the vibration at 46 cm⁻¹ (kinetic energy 93% S), 0.67 from that at 253 cm⁻¹ (83% S and 16% In) and 0.63 from that at 304 cm⁻¹ (48% P, 32% S and 19% In). The polar vibrations' mean frequency, weighted by what each adds and taken over inverse squares, is 78 cm⁻¹.", "The lowest optical vibration's kinetic energy is 81% In and 12% S, and the highest one's 71% S, 15% In and 13% P."]}, "run_times": {"this_property": ["r²SCAN+rVV10 finite-difference Γ-point phonons with their ground state (11 atoms, 80 k-points): 86 s on 16 vCPUs (Intel Xeon).", "r²SCAN DFPT permittivity and Born charges with their ground state (11 atoms, 80 k-points, 352-point k-mesh for the density and further k-points of its own for the field's response): 47 s on 16 vCPUs (AMD EPYC 9R45).", "Together these used 35 vCPU-minutes."]}}